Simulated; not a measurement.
{"formula": "TbAc2InO6", "space_group": "P2_1/c", "property": "relaxed structure and formation energy", "method": {"name": "r²SCAN", "program": "our DFT code", "known_error": "On compounds of trivalent lanthanides with 4f in the core in our tests, it missed measured volumes by 1.5% and five formation enthalpies by 0.1 eV per atom on average."}, "notes": ["A learned potential took the relaxation's first steps, and DFT finished it. No distortion of lower symmetry was looked for, except any that an order of spins or orbitals brings, so the crystal may be unstable against one.", "The values with spin–orbit coupling rest on a further run, with no atom moved. All the others leave it out. In our tests on six compounds, our DFT code and VASP differed by 0.01 eV per atom on average in the coupling's effect on the formation energy.", "The hull is built from a list of measured and predicted phases of these elements, in the same method. Most of those were relaxed by a learned potential and then loosely by DFT, which in a few left the potential's cell as it was.", "A label such as O1 counts that element's sites, in the structure's order.", "Our list of phases has no other structure of this formula, so none was compared.", "Tb is calculated as trivalent, with its 4f electrons held in the core, so their moment and levels are left out. Its PAW file is pslibrary's, regenerated with an added f projector that was set by agreement with VASP.", "Holding 4f in the core leaves false steps in formation energy from one lanthanide to the next. In our tests against measurement, and relative to La₂O₃, the sesquioxides in plain r²SCAN are bound too weakly by 0.4 eV for each Pr, 0.25 for Nd and 0.1 for Sm, and too strongly by up to 0.1 for Tb to Er and 0.2 for Tm. Gd's and Lu's, with 4f in the valence, are 0.15 and 0.2 too weak on that scale. The steps are smaller in alloys. The energy above the hull mostly cancels these steps. A frozen 4f shell overstates the lanthanides' contraction. In our r²SCAN tests against measured cells, insulators' volumes were typically 2% too large with Pr or Nd and 1 to 2% too small with Dy to Tm, against 0.5% too large with Y, La or Lu. Tb's filled 4f level can really lie above the anions' bands, and narrow the gap greatly. Tb₂O₃'s measured optical gap is 3.8 eV (quoted by Gillen et al., arXiv:1208.0503), while in our test HSE06 gave 5.1 with Tb's 4f shell frozen.", "Actinium has no stable isotope, so this crystal is radioactive.", "The gap in r²SCAN is usually too narrow, unless a real 4f level lies inside it.", "Its values with spin–orbit coupling are our DFT code's without it, plus the changes that VASP finds in r²SCAN, since our DFT code can't add it with our PAW files that hold 4f electrons in the core."], "values": {"formation_energy_eV_per_atom": -3.259, "energy_above_hull_meV_per_atom": 3, "band_gap_eV": 4.24, "gap_is_direct": false, "least_direct_gap_eV": 4.6, "density_g_per_cm3": 8.85, "volume_Å3_per_atom": 15.46, "magnetic_order_without_4f_moments": "none", "formation_energy_with_spin_orbit_eV_per_atom": -3.24, "band_gap_with_spin_orbit_eV": 4.2, "least_direct_gap_with_spin_orbit_eV": 4.54, "dimensions_of_bonding": 3, "is_polar": false, "nearest_neighbours_Å": {"In–O": 2.18, "Tb–O": 2.26, "Ac–O": 2.48}, "neighbours": {"Tb": "6 O (4 at 2.26 and 2 at 2.27 Å) [TbO₆ octahedron]", "In": "6 O (2 at 2.18, 2 at 2.19 and 2 at 2.20 Å) [InO₆ octahedron]", "Ac": "8 O at 2.48 to 3.07 Å [2 more O at 3.57 to 3.66 Å]", "O1": "1 In at 2.20 Å, 1 Tb at 2.27 Å and 2 Ac at 2.48 and 2.61 Å", "O2": "1 In at 2.18 Å, 1 Tb at 2.26 Å and 3 Ac (1 at 2.51, 1 at 2.81 and 1 at 3.07 Å)", "O3": "1 In at 2.19 Å, 1 Tb at 2.26 Å and 3 Ac (1 at 2.51, 1 at 2.82 and 1 at 3.04 Å)"}, "shortest_distances_of_other_pairs_Å": {"In–Ac": 3.49, "Tb–Ac": 3.49}, "lowest_mixture_of_other_formulas": [{"formula": "AcInO3", "space_group": "Pnma", "share_of_atoms": 0.5, "formation_energy_eV_per_atom": -2.79, "structure_is_by_analogy": true}, {"formula": "Ac2O3", "space_group": "P-3m1", "share_of_atoms": 0.25, "formation_energy_eV_per_atom": -3.6, "structure_is_from": "the Materials Project"}, {"formula": "Tb2O3", "space_group": "Ia-3", "share_of_atoms": 0.25, "formation_energy_eV_per_atom": -3.871, "structure_is_from": "the Materials Project"}], "energy_above_that_mixture_meV_per_atom": 3}, "structure": {"cell": {"a": 5.95, "b": 6.109, "c": 10.355, "beta": 124.74}, "sites": [["Tb", "2a", 0, 0, 0], ["In", "2d", 0.5, 0, 0.5], ["Ac", "4e", 0.2635, 0.0475, 0.7505], ["O", "4e", 0.149, 0.0405, 0.2547], ["O", "4e", 0.263, 0.699, 0.0565], ["O", "4e", 0.3606, 0.2058, 0.0566]], "relaxed_in": "r²SCAN", "before_relaxation": {"source": "a calculated one from the Alexandria database", "space_group": "P2_1/c", "cell": {"a": 5.98, "b": 6.154, "c": 10.43, "beta": 124.58}, "sites": [["Tb", "2a", 0, 0, 0], ["In", "2d", 0.5, 0, 0.5], ["Ac", "4e", 0.265, 0.0489, 0.7508], ["O", "4e", 0.1429, 0.0449, 0.2536], ["O", "4e", 0.2645, 0.6994, 0.0596], ["O", "4e", 0.3631, 0.2043, 0.0591]]}}, "notes_on_the_results": {"notes": ["Through its 6 O, Tb shares faces with 2 Ac, edges with 4 Ac, and corners with 6 In and 2 Ac. Through its 6 O, In shares faces with 2 Ac, edges with 4 Ac, and corners with 6 Tb and 2 Ac. Through its 8 O, Ac shares faces with 1 Tb and 1 In, edges with 2 Tb, 2 In and 4 Ac, and corners with 1 Tb, 1 In and 6 Ac.", "The formation energy is relative to hcp Tb (taken without spin, though weak 5d moments would lower that metal by about 20 meV per atom in r²SCAN with 4f frozen), tetragonal In, fcc Ac and O₂ molecules.", "No moments survive from a start with parallel spins.", "The band gap is indirect, from the zone-boundary point k = (0.5, 0, 0) to Γ. The least direct gap lies at Γ. Here k is in the reciprocal axes of the conventional cell.", "In VASP's r²SCAN, the gap with spin–orbit coupling is 4.21 eV, against 4.25 eV without it."]}, "run_times": {"relaxation_and_ground_state": ["The learned potential PET-OMat, first guess at the structure, which DFT may not use (20 atoms): 11 s on 4 vCPUs (AMD EPYC).", "Our DFT code, r²SCAN single point (20 atoms, 36 k-points, spin-polarised): 99 s on 4 vCPUs (Intel Xeon).", "Our DFT code, r²SCAN single point (20 atoms, 120 k-points): 15 s on 16 vCPUs (Intel Xeon).", "Our DFT code, r²SCAN relaxation (20 atoms, 36 k-points, 7 steps): 35 s on 16 vCPUs (Intel Xeon).", "Our DFT code, r²SCAN single point with band energies (20 atoms, 36 k-points, bands at 96 k-points): 20 s on 16 vCPUs (Intel Xeon).", "Our DFT code, r²SCAN single point with band energies (20 atoms, 36 k-points, bands at 20 k-points): 58 s on 4 vCPUs (Intel Xeon)."]}}